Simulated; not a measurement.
{"formula": "SrCr10O15", "space_group": "Cmce", "property": "relaxed structure and formation energy", "method": {"name": "r²SCAN+U (U = 1 eV on Cr)", "program": "dft", "known_error": "On oxides and halides with a U in our tests, it missed measured formation enthalpies by 0.03 eV per atom and volumes by 1% on average. Its competing phases and elements may have used any of our builds. Put on one zero, their energies agreed within 0.13 meV per atom in nine of ten, but about one magnetic run in fifty ended in another state."}, "notes": ["A learned potential took the relaxation's first steps, and DFT finished it. No distortion of lower symmetry was looked for, except any that an order of spins or orbitals brings, so the crystal may be unstable against one.", "The hull is built from a list of measured and predicted phases of these elements, in the same method. Most of those were relaxed by a learned potential and then loosely by DFT, which in a few left the potential's cell as it was.", "The energies of the metals with a U, and of O₂, F₂ and Cl₂, each have a shift that is fitted to measured formation enthalpies.", "A label such as Cr1 counts that element's sites, in the structure's order.", "The formation energy is relative to fcc Sr (ferromagnetic in r²SCAN, unlike the real metal; the moments lower that metal by about 8 meV per Sr atom), Cr's fitted energy and O₂'s fitted energy.", "Our list of phases has no other structure of this formula, so none was compared.", "Its gap is called direct or indirect in the zone of the magnetic cell, which is twice as large as the crystal's primitive cell and folds its bands.", "In our tests on oxides, the gap in r²SCAN with a U missed measured ones by 0.5 eV on average, and was about as often too wide as too narrow.", "r²SCAN+U can choose the wrong magnetic order, or give one to a crystal that really has none."], "caution": "Some of these results are doubtful; see the notes after them.", "values": {"formation_energy_eV_per_atom": -2.325, "energy_above_hull_meV_per_atom": 65, "band_gap_eV": 0.3, "gap_is_direct": true, "least_direct_gap_eV": 0.3, "density_g_per_cm3": 5.16, "volume_Å3_per_atom": 10.48, "magnetic_order": "antiferromagnetic", "kind_of_order_is_decided_in_this_method": true, "net_moment_μB_per_formula_unit": 0.0, "dimensions_of_bonding": 3, "is_polar": false, "nearest_neighbours_Å": {"Cr–O": 1.94, "Sr–O": 2.61}, "neighbours": {"Sr": "12 O at 2.61 to 3.05 Å [SrO₁₂ cuboctahedron]", "Cr1": "6 O (1 at 2.00, 4 at 2.04 and 1 at 2.26 Å) [CrO₆ octahedron, uneven bonds, angles 82 to 100°]", "Cr2": "6 O at 1.94 to 2.15 Å [CrO₆ octahedron, uneven bonds, angles 83 to 102°]", "Cr3": "6 O at 1.97 to 2.01 Å and 1 Cr at 2.51 Å [CrO₆ octahedron, angles 84 to 100°]", "O1": "6 Cr (4 at 2.15 and 2 at 2.26 Å)", "O2": "4 Cr (2 at 1.99 and 2 at 2.11 Å) and 1 Sr at 2.90 Å", "O3": "4 Cr (2 at 1.99 and 2 at 2.01 Å)", "O4": "3 Cr (2 at 1.94 and 1 at 2.00 Å) and 1 Sr at 2.61 Å", "O5 and O6": "4 Cr at 1.97 to 2.04 Å and 1 Sr at 2.98 to 3.05 Å"}, "shortest_distances_of_other_pairs_Å": {"Sr–Cr": 3.44}, "lowest_mixture_of_other_formulas": [{"formula": "Cr2O3", "space_group": "R-3c", "share_of_atoms": 0.705, "formation_energy_eV_per_atom": -2.375, "structure_is_from": "the Materials Project"}, {"formula": "SrCr2O4", "space_group": "Pmmn", "share_of_atoms": 0.269, "formation_energy_eV_per_atom": -2.66, "structure_is_from": "the Materials Project"}, {"formula": "Cr", "share_of_atoms": 0.026}], "energy_above_that_mixture_meV_per_atom": 65}, "measured": ["Measured at an unlisted temperature: a = 11.406 Å, b = 10.059 Å and c = 9.224 Å (Cuno and Müller-Buschbaum, Zeitschrift für anorganische und allgemeine Chemie, 1989; COD 2002129). The relaxed volume is 3.0% larger. In the measured cell, the relaxed fractional coordinates put every atom within 0.09 Å of its measured place.", "Measured: volume 10.18 Å³/atom (diffraction)."], "structure": {"cell": {"a": 11.47, "b": 10.147, "c": 9.369}, "sites": [["Sr", "4a", 0, 0, 0], ["Cr", "8f", 0, 0.1844, 0.3655], ["Cr", "16g", 0.1262, 0.0824, 0.6444], ["Cr", "16g", 0.2452, 0.1644, 0.1161], ["O", "4b", 0.5, 0, 0], ["O", "8d", 0.2533, 0, 0], ["O", "8e", 0.25, 0.3166, 0.25], ["O", "8f", 0, 0.1409, 0.7666], ["O", "16g", 0.1284, 0.2365, 0.5055], ["O", "16g", 0.1299, 0.0922, 0.2562]], "relaxed_in": "r²SCAN+U (U = 1 eV on Cr)", "before_relaxation": {"source": "a measured one from the Crystallography Open Database", "space_group": "Cmce", "cell": {"a": 11.406, "b": 10.059, "c": 9.224}, "sites": [["Sr", "4a", 0, 0, 0], ["Cr", "8f", 0, 0.1842, 0.364], ["Cr", "16g", 0.1275, 0.0841, 0.6426], ["Cr", "16g", 0.245, 0.1644, 0.1189], ["O", "4b", 0.5, 0, 0], ["O", "8d", 0.2559, 0, 0], ["O", "8e", 0.25, 0.3255, 0.25], ["O", "8f", 0, 0.1411, 0.7632], ["O", "16g", 0.1252, 0.2342, 0.5109], ["O", "16g", 0.1289, 0.0864, 0.2536]]}}, "notes_on_the_results": {"notes": ["Through its 12 O, Sr shares faces with 6 Cr, edges with 6 Cr, and corners with 16 Cr. Through its 6 O, Cr1 shares a face with 1 Sr, edges with 1 Sr and 6 Cr, and corners with 7 Cr (Cr–O–Cr 123 to 180°). Through its 6 O, Cr2 shares edges with 1 Sr and 7 Cr, and corners with 2 Sr and 5 Cr (Cr–O–Cr 119 to 180°). Through its 6 O, Cr3 shares faces with 1 Sr and 1 Cr, edges with 5 Cr, and corners with 2 Sr and 5 Cr (Cr–O–Cr 130 to 175°).", "The relaxed crystal is itself among the listed phases, one from the Materials Project, and the Materials Project or the COD lists a sample in its space group.", "The lowest calculated mixture of competing phases rests on the fitted energy of Cr, with which that metal's compounds are usually off by 0.1 eV for each of its atoms, and seldom by over 0.3. Alloys and other metal-rich compounds of Cr are left out in r²SCAN+U, and one of them might lower the mixture.", "In its magnetic order, a distortion strains the crystal by up to 0.4% and shifts atoms by up to 0.06 Å, which is averaged out in the structure that is given. Before that averaging, half of Cr2 has 6 O at 1.96 to 2.15 Å and half has 6 O at 1.92 to 2.15 Å.", "Occupations of the d shells' natural orbitals, out of 1 for each spin, with U = 1 eV on Cr: Cr1, majority 0.98 × 3, 0.61, 0.26 and minority 0.19, 0.17, 0.08, 0.07 × 2; half of Cr2, majority 0.98 × 3, 0.62, 0.28 and minority 0.21, 0.16, 0.08, 0.07, 0.06; half of Cr2, majority 0.98 × 3, 0.32, 0.30 and minority 0.25, 0.22, 0.11, 0.10, 0.09; Cr3, majority 0.98 × 2, 0.97, 0.33, 0.31 and minority 0.24 × 2, 0.12, 0.11, 0.10.", "The electrons with a U may settle in several states, and this is the lowest that a search found in this cell."]}, "run_times": {"relaxation_and_ground_state": ["The learned potential PET-OMat, first guess at the structure, which DFT may not use (52 atoms): 13 s on 4 vCPUs (AMD EPYC).", "r²SCAN+U single point, 56 runs: from 44 s (52 atoms, 36 k-points, light settings) to 24 min (52 atoms, 36 k-points, spin-polarised, light settings) on 4 vCPUs, summing to 2.9 h.", "r²SCAN+U single point, 41 runs (spin-polarised): from 16 s (52 atoms, 3×3×3 k-mesh) to 9.2 min (52 atoms, 192 k-points) on 16 vCPUs, summing to 52 min.", "r²SCAN+U single point, 3 runs (spin-polarised): from 4 s (52 atoms, 36 k-points, light settings) to 10 s (104 atoms, 96 k-points) on one H100 GPU, summing to 19 s.", "r²SCAN+U search for the lowest filling of the orbitals, 2 runs (spin-polarised, light settings): 3.4 min (52 atoms, 8 k-points) and 8.0 min (104 atoms, 4 k-points) on 4 vCPUs.", "r²SCAN+U search for the lowest filling of the orbitals (52 atoms, 6 k-points, spin-polarised, light settings): 8.1 min on 16 vCPUs (AMD EPYC).", "r²SCAN+U relaxation, 6 runs (52 atoms, 72 k-points, spin-polarised): from 67 s (6 steps) to 12 min (13 steps) on 16 vCPUs, summing to 35 min.", "r²SCAN+U relaxation, 2 runs (spin-polarised, 8 steps): 9 s (52 atoms, 72 k-points) and 11 s (104 atoms, 36 k-points) on one H100 GPU.", "r²SCAN+U single point with band energies, 2 runs (104 atoms, 96 k-points, spin-polarised): 10 s (bands at 5 k-points) and 17 s (bands at 69 k-points) on one H100 GPU.", "Together these used 38 vCPU-hours and 67 s of an H100."]}}